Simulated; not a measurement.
{"formula": "MgZn4O5", "space_group": "P3m1", "property": "quasiparticle band gap", "method": {"name": "G₀W₀ from r²SCAN with the DFT code's correction for the incomplete basis and the self-energy's off-diagonal terms, without phonons or spin–orbit coupling, but for the values that name the coupling", "program": "The DFT code, with the basis correction and the off-diagonal terms from", "known_error": "In our tests on 8 compounds of Zn, G₀W₀ from r²SCAN with the basis correction and the self-energy's diagonal alone missed 4 measured band gaps by 0.3 eV on average (by 11% in the median) and by 0.6 at worst, and was too wide in 3 and too narrow in 1. It lay from 0.13 eV below to 1.20 eV above the 4 measured optical gaps, which excitons can lower, and differed from them by 18% in the median. Spin–orbit coupling was included in those tests. This record also has the off-diagonal terms, which usually narrow the gaps of Zn's oxides. With them and with spin–orbit coupling, in 3 compounds of Zn, G₀W₀ from r²SCAN missed 3 measured band gaps by 0.2 eV on average (by 9% in the median) and by 0.3 at worst, and was too wide in 2 and too narrow in 1."}, "notes": ["For the gap with spin–orbit coupling, each band edge is moved as the coupling moves it in r²SCAN.", "Excitons absorb light below this gap: by some tens of meV in a covalent semiconductor, by up to several tenths of an eV in an oxide, and by 1 to 4 eV where molecular ions or separate groups, such as NO₂⁻ or VO₄³⁻, hold them."], "values": {"band_gap_eV": 3.42, "gap_type": "direct", "valence_top_at": "Γ", "conduction_bottom_at": "Γ", "least_direct_gap_eV": 3.42, "numerical_error_eV": 0.26, "quasiparticle_weight_at_valence_top": 0.76, "quasiparticle_weight_at_conduction_bottom": 0.82, "gap_between_the_same_states_in_r²SCAN_eV": 1.46, "gap_between_the_same_states_with_bare_exchange_eV": 11.2, "band_gap_with_spin_orbit_eV": 3.4, "least_direct_gap_with_spin_orbit_eV": 3.4}, "measured": ["Measured on Mg0.2Zn0.8O (wurtzite, P63mc): band gap 3.58 eV (film, 300 K, UV-Vis transmittance and reflectance).", "Measured on Zn0.8Mg0.2O (alloy, wurtzite, P63mc): optical gap 3.75 eV (film, 300 K, nominal composition, Mg fraction 0.1725 by EDX, Tauc plot of absorption).", "Measured on Zn0.8Mg0.2O (alloy, Fm-3m): smallest direct gap 4.73 eV (film, abstract says band gap)."], "structure": {"cell": {"a": 3.245, "c": 25.895}, "sites": [["Mg", "1a", 0, 0, 0], ["Mg", "1a", 0, 0, 0.1993], ["Zn", "1a", 0, 0, 0.3981], ["Zn", "1a", 0, 0, 0.5985], ["Zn", "1a", 0, 0, 0.799], ["Zn", "1b", "1/3", "2/3", 0.0984], ["Zn", "1b", "1/3", "2/3", 0.2978], ["Zn", "1b", "1/3", "2/3", 0.4983], ["Zn", "1b", "1/3", "2/3", 0.6988], ["Zn", "1b", "1/3", "2/3", 0.8992], ["O", "1a", 0, 0, 0.1229], ["O", "1a", 0, 0, 0.3215], ["O", "1a", 0, 0, 0.522], ["O", "1a", 0, 0, 0.7224], ["O", "1a", 0, 0, 0.9235], ["O", "1b", "1/3", "2/3", 0.0221], ["O", "1b", "1/3", "2/3", 0.2214], ["O", "1b", "1/3", "2/3", 0.4218], ["O", "1b", "1/3", "2/3", 0.6222], ["O", "1b", "1/3", "2/3", 0.8227]], "relaxed_in": "r²SCAN", "starting_structure": "a calculated one from the Materials Project"}, "ground_state": {"method": "r²SCAN", "program": "dft", "energy_above_hull_meV_per_atom": 22, "band_gap_eV": 1.46, "magnetic_order": "none"}, "notes_on_the_results": {"notes": ["On 64 k-points, with the screening and the empty bands cut off at 100 eV, G₀W₀'s gap is an unconverged 2.85 eV between the two states that form the edges with the basis correction, but before the bands mix. Extrapolating the mesh, from 27 and 64 points, changes that by +0.03 eV. The DFT code's own correction for the incomplete basis, taken from two further runs on that finer mesh, one without it and one with it and with the program's own choice of bands and screening cutoff, changes it by +0.65 eV. The self-energy's off-diagonal terms, which let the bands mix, are from one more run on that mesh, and change the gap by −0.11 eV. The numerical error is about ±0.26 eV, mostly from the basis. The basis's share of that error isn't measured for this crystal, but is taken as 40% of the correction, and at least 0.25 eV. That of the mixing isn't estimated, and is left out.", "G₀W₀ more than doubles r²SCAN's gap, so it depends more than usual on that start. In our tests on 14 such crystals (with an extrapolated basis), a start from HSE06 gave 0.1 to 1.3 eV more, with a median of 0.45.", "Where r²SCAN mixes Zn's filled 3d levels into the valence top, the off-diagonal terms can undo part of that and raise the top, though no second code has checked by how much.", "The weights Z, the gaps between the same states and any remark on the bands' order are for the states before they mix.", "The compact d levels of Zn converge very slowly with the basis in GW, so where they form a band edge, the gap rests on the DFT code's correction for that basis, and may be off by a few tenths of an eV. Its accuracy isn't established for Zn, where the error may be larger.", "Spin–orbit coupling changes r²SCAN's gap by under 0.02 eV.", "The quasiparticle equation is linearised, but for the off-diagonal terms' effect, which is the difference between its roots with and without them. The weights Z are from the runs without the basis correction.", "The DFT code gives the quasiparticle levels and their correction for the basis, and our own scripts extrapolate them in k-points and interpolate them onto a denser mesh of k-points."]}, "run_times": {"this_property": ["G₀W₀@r²SCAN quasiparticle energies with their ground state, 2 runs (20 atoms, 624 bands, 100 eV screening cutoff): 26 s (27 k-points) and 78 s (64 k-points) on 16 vCPUs (AMD EPYC).", "r²SCAN single point with band energies (20 atoms, 49 k-points, bands at 13 k-points): 16 s on 4 vCPUs (AMD EPYC).", "G₀W₀@r²SCAN quasiparticle energies without the basis correction, with their ground state (20 atoms, 64 k-points, 624 bands, 100 eV screening cutoff): 12 min on 4 vCPUs (Intel Xeon).", "G₀W₀@r²SCAN quasiparticle energies with the basis correction, with their ground state (20 atoms, 64 k-points, 414 bands, 100 eV screening cutoff): 14 min on 4 vCPUs (Intel Xeon).", "G₀W₀@r²SCAN quasiparticle energies with the basis correction and off-diagonal terms, with their ground state (20 atoms, 64 k-points, 414 bands, 100 eV screening cutoff): 8.7 min on 4 vCPUs (Intel Xeon).", "r²SCAN+SOC single point with band energies (20 atoms, 49 k-points, with a search for the band edges over many further k-points): 14 s on 16 vCPUs (AMD EPYC).", "Together these used 2.8 vCPU-hours."]}}